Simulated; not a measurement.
{"formula": "MoCoP", "space_group": "Pnma", "property": "magnetic ground state among collinear orders", "method": {"name": "r²SCAN", "program": "dft", "known_error": "On metals of V to Ni other than oxides and halides in our tests, it told rightly whether a magnet has a net moment or is an antiferromagnet in 82 of 96, made strong magnets' net moments 14% too large on average, and gave moments to 13 of 22 that have no magnetic order."}, "notes": ["The moments are spins alone, and a site's is that within a sphere whose radius is about 0.4 of its atom's shortest bond.", "The polarisation is averaged over about 0.1 eV.", "Moments that are too large can reverse the polarisation's sign, as they do in iron.", "In our tests r²SCAN made most magnetic metals' net moments too large, a few by over half. A weak moment can be several times too large, and even a large one may not be real."], "caution": "Some of these results are doubtful; see the notes after them.", "structure": {"cell": {"a": 5.79, "b": 3.71, "c": 6.676}, "sites": [["Mo", "4c", 0.0315, 0.25, 0.1694], ["Co", "4c", 0.1396, 0.25, 0.5668], ["P", "4c", 0.2674, 0.25, 0.8808]], "relaxed_in": "r²SCAN", "starting_structure": "a calculated one from the Materials Project"}, "values": {"magnetic_order": "ferromagnetic", "kind_of_order_is_decided_in_this_method": false, "net_moment_μB_per_formula_unit": 0.14, "magnetisation_T": 0.045, "site_moments_μB": {"Mo": -0.15, "Co": 0.38}, "spin_polarisation_at_fermi_level_percent": 38, "list_of_orders": [{"order": "parallel spins", "energy_meV_per_magnetic_atom": 0}, {"order": "no moments", "energy_meV_per_magnetic_atom": 3.9}]}, "ground_state": {"method": "r²SCAN", "program": "dft", "energy_above_hull_meV_per_atom": 0}, "notes_on_the_results": {"notes": ["By their coarse meshes of k-points, the list's energies can be several meV off.", "The magnetic order is undecided, since the lowest states are too close to rank with confidence. The values are for one of them. DFT often gives a metal weak moments that the real one lacks, so this one's may not be real.", "This is the lowest state found from 14 collinear starts. The list's distances and energies, per Co, are from rougher runs with fewer k-points, on the structure relaxed from parallel spins. With the two compared states relaxed and with the full k-points, the best other state lies 3.1 meV per Co higher."]}}